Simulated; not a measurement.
{"formula": "Mg3Pd12Cu", "space_group": "P4/mmm", "property": "electric field gradients and quadrupole couplings", "method": {"name": "r²SCAN", "program": "our DFT code", "known_error": "In our tests on 74 crystals, 83 quadrupole couplings of various elements lay typically 10% from the measured ones, and within 25% four times in five, though small ones can be far off."}, "notes": ["The gradients are for atoms at rest. Vzz is the tensor's principal value of largest size. A coupling is the size of eQVzz/h, for the isotope's tabulated quadrupole moment Q (Stone, IAEA, INDC(NDS)-0833, 2021). A site's number counts its element's sites in the structure's order."], "caution": "Some of these results are doubtful; see the notes after them.", "structure": {"cell": {"a": 3.906, "c": 15.645}, "sites": [["Mg", "1a", 0, 0, 0], ["Mg", "2g", 0, 0, 0.2534], ["Pd", "1c", 0.5, 0.5, 0], ["Pd", "1d", 0.5, 0.5, 0.5], ["Pd", "2h", 0.5, 0.5, 0.2537], ["Pd", "4i", 0, 0.5, 0.1269], ["Pd", "4i", 0, 0.5, 0.3801], ["Cu", "1b", 0, 0, 0.5]], "relaxed_in": "r²SCAN", "starting_structure": "a calculated one from the Alexandria database"}, "values": {"sites": {"Mg1": {"Vzz_1e21_V_per_m2": 0.05, "asymmetry": 0.0, "isotope": "25Mg", "quadrupole_coupling_size_MHz": 0.245, "highest_NQR_line_MHz": 0.074}, "Mg2": {"Vzz_1e21_V_per_m2": -0.01}, "Pd1": {"Vzz_1e21_V_per_m2": -5.05, "asymmetry": 0.0, "isotope": "105Pd", "quadrupole_coupling_size_MHz": 80.5, "highest_NQR_line_MHz": 24.2}, "Pd2": {"Vzz_1e21_V_per_m2": 1.27, "asymmetry": 0.0, "isotope": "105Pd", "quadrupole_coupling_size_MHz": 20.2, "highest_NQR_line_MHz": 6.06}, "Pd3": {"Vzz_1e21_V_per_m2": -4.06, "asymmetry": 0.0, "isotope": "105Pd", "quadrupole_coupling_size_MHz": 64.7, "highest_NQR_line_MHz": 19.4}, "Pd4": {"Vzz_1e21_V_per_m2": -4.08, "asymmetry": 0.28, "isotope": "105Pd", "quadrupole_coupling_size_MHz": 65.1, "highest_NQR_line_MHz": 19.2}, "Pd5": {"Vzz_1e21_V_per_m2": -1.2, "asymmetry": 0.98, "isotope": "105Pd", "quadrupole_coupling_size_MHz": 19.2, "highest_NQR_line_MHz": 5.1}, "Cu": {"Vzz_1e21_V_per_m2": -0.27, "asymmetry": 0.0, "Vzz_axis": "along c", "isotope": "63Cu", "quadrupole_coupling_size_MHz": 1.44, "highest_NQR_line_MHz": 0.721}}}, "ground_state": {"method": "r²SCAN", "program": "our DFT code", "energy_above_hull_meV_per_atom": 14, "magnetic_order": "none"}, "notes_on_the_results": {"notes": ["At Cu, a coarser mesh of k-points changes the gradient by 9%.", "By Löwdin's projections, Cu's d orbitals hold 9.76 electrons, and dxy + dx²−y² − (dxz + dyz)/2 − dz² is 0.00, with z along the axis of Vzz. These counts move charge from anions to cations, so they compare only between sites with like neighbours, and to about 0.03 electron. A positive imbalance makes Vzz more positive, but uneven p orbitals, which aren't counted, often outweigh it.", "The gradient at Pd1, Pd2, Pd3, Pd4 and Pd5 is what is left of large parts that cancel. In our repeats of gradients over 0.3 × 10²¹ V/m² that passed our other checks, our DFT code's and VASP's sizes differed by over a quarter at 3 of 36 sites of Pd and 12 of 55 of Pt.", "At Mg1, Mg2, Pd1, Pd2, Pd3, Pd4 and Pd5, a coarser mesh of k-points may change the gradient by up to a quarter, or by 0.04 × 10²¹ V/m² where it is small.", "At Mg2 the asymmetry comes out as 0.00, and 25Mg's coupling and highest NQR line as 0.036 and 0.011 MHz. Only Vzz is given as a value, and it shows only that the gradient is near zero, since in a metal so small a one may be mostly the k-mesh's noise.", "Where the asymmetry is near 1, Vzz's sign and axis say little."]}, "run_times": {"this_property": ["Our DFT code, r²SCAN single point with electric field gradients (16 atoms, 768 k-points): 27 s on 16 vCPUs (Intel Xeon).", "Our DFT code, r²SCAN single point with electric field gradients (16 atoms, 392 k-points): 61 s on 4 vCPUs (Intel Xeon).", "Our DFT code, r²SCAN single point (16 atoms, 864 k-points): 34 s on 16 vCPUs (Intel Xeon).", "Together these used 20 vCPU-minutes."]}}